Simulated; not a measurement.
{"formula": "Ni12IrGe3", "space_group": "P4/mmm", "property": "magnetocrystalline anisotropy and orbital moments", "method": {"name": "r²SCAN with spin–orbit coupling, in the projected form, by second variation, summed by tetrahedra, without the spins' canting", "program": "dft", "known_error": "On 20 ferromagnetic metals in our tests, given their measured structures and orders, it had the measured easy direction for 16 and the anisotropy constant within a factor of two for 10, but another order can reverse its sign. r²SCAN has no unique form for spins that can tilt. On 60 random magnets with small cells, in the DFT code but with smearing, older PAW data and coarser k-meshes, the spin–orbit part in its multicollinear form, which we trust less, differed from the projected form's by a median of 21%, and had the other sign for 6."}, "notes": ["With so heavy an element, second variation can be a third off a self-consistent result.", "The anisotropy is for 0 K, and includes the dipolar energy. We haven't tested the orbital moments against measurements.", "An element's sites are numbered as they come in the structure.", "The remaining notes are on the crystal's structure and ground state.", "The magnetic orders were compared without spin–orbit coupling, which is strong on Ir, and can change which is lowest.", "r²SCAN can give a metal moments that are too large, or that the real one lacks, and can choose the wrong order."], "caution": "The crystal's structure or ground state is in some doubt; see the notes after the results.", "values": {"anisotropy_constant_MJ_per_m3": -1.71, "anisotropy_energy_meV_per_magnetic_atom": -0.32, "easy_plane_at_right_angles_to": "c", "direction_is_clear_of_the_k_point_error": true, "field_that_turns_it_out_of_the_plane_T": 14, "spin_magnetisation_T": 0.32, "orbital_moments_μB": {"spins along c": {"Ni1": 0.054, "Ni2": 0.004, "Ni3": 0.008, "Ni4": 0.045, "Ni5": 0.004, "Ir": 0.133}, "spins along a": {"Ni1": 0.051, "Ni2": 0.014, "Ni3": 0.029, "Ni4": 0.025, "Ni5": 0.004, "Ir": 0.205}}}, "structure": {"cell": {"a": 3.553, "c": 14.195}, "sites": [["Ni", "1a", 0, 0, 0], ["Ni", "1b", 0, 0, 0.5], ["Ni", "2g", 0, 0, 0.2526], ["Ni", "4i", 0, 0.5, 0.1277], ["Ni", "4i", 0, 0.5, 0.3761], ["Ir", "1c", 0.5, 0.5, 0], ["Ge", "1d", 0.5, 0.5, 0.5], ["Ge", "2h", 0.5, 0.5, 0.253]], "relaxed_in": "r²SCAN", "starting_structure": "a calculated one from the Alexandria database"}, "ground_state": {"method": "r²SCAN", "program": "dft", "energy_above_hull_meV_per_atom": 35, "magnetic_order": "ferromagnetic", "kind_of_order_is_decided_in_this_method": false}, "notes_on_the_results": {"notes": ["Spin–orbit coupling is added to the collinear state by second variation. In r²SCAN the spin moments within atomic spheres are Ni1 0.68, Ni2 0.19, Ni3 0.33, Ni4 0.62, Ni5 0.09, Ir 0.83 μB. The magnetic atoms are taken to be those of Ni1, Ni4 and Ir.", "The spins lie in the plane at right angles to c. Along c they cost 0.318 meV per magnetic atom more, so K = −1.71 MJ/m³, to within about 0.21 from the k-points and how they are summed. Within the plane, a is easier than [110] by 0.073 meV per magnetic atom.", "In meV per magnetic atom, the energy along a less that along c is made of −0.393 from spin–orbit coupling in second variation with smearing, +0.079 from removing the smearing and −0.004 from the dipolar fields between the atoms (without a sample's shape). Half the change in each element's spin–orbit energy is Ni +0.088, Ir −0.318, Ge −0.004. That splits what two elements cause together equally between them, and would add up to the first part if second order were exact. Here the shares add up to −0.235, which is far from it, so they are at best a rough guide to which element causes the anisotropy.", "Orbital moments are means over a site's atoms, projected on orthogonalised (Löwdin) atomic orbitals, in second variation, and positive where parallel to the atom's spin.", "As a magnet it has no easy axis, and so no magnetic hardness.", "The dipolar part is summed over the spin density of the run without spin–orbit coupling. It leaves out each atom's field on itself, taking an atom to be all the points that lie nearest to it.", "In its projected form, r²SCAN sees the spin density only along the direction that is being tested, so a tilt of the spins away from that direction has no exchange field. Symmetry lets the spins cant when they lie along some of these directions. The projected form leaves out the energy of that canting, which can exceed the whole anisotropy, and reverse its sign.", "The finest k-mesh has 9,801 points. The directions' energies are summed on it by tetrahedra, which have no smearing but converge more slowly with the k-mesh. The density, the spin and orbital moments and the elements' shares have a Gaussian smearing of 0.1 eV. The PAW data and the cutoff, of 627 eV, are the defaults of the DFT code.", "The remaining notes are on the crystal's structure and ground state.", "The magnetic order is undecided, since the lowest states are too close to rank with confidence."]}, "run_times": {"this_property": ["r²SCAN single point (16 atoms, 363 k-points, spin-polarised): 38 s on 8 vCPUs (Intel Xeon).", "NumPy and SciPy, dipolar sum over the spin density: 7 s on 8 vCPUs (Intel Xeon).", "r²SCAN single point with force-theorem magnetic anisotropy, continued from the converged state, 2 runs (16 atoms, 363 k-points, spin-polarised): 6.8 min (2,904-point k-mesh for the non-self-consistent bands) and 15 min (9,801-point k-mesh for the non-self-consistent bands) on 8 vCPUs (Intel Xeon).", "Together these used 3.0 vCPU-hours."]}}